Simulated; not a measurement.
{"formula": "Bi2NiSnO6", "space_group": "P2_1/c", "property": "relaxed structure and formation energy", "method": {"name": "r²SCAN+U (U = 2.4 eV on Ni)", "program": "dft", "known_error": "On oxides and halides with a U in our tests, it missed measured formation enthalpies by 0.03 eV per atom and volumes by 1% on average. Its competing phases and elements may have used one too. Put on one zero, their energies agreed within 0.13 meV per atom in nine of ten, but about one magnetic run in fifty ended in another state."}, "notes": ["A learned potential took the relaxation's first steps, and DFT finished it. No distortion of lower symmetry was looked for, except any that an order of spins or orbitals brings, so the crystal may be unstable against one.", "The values with spin–orbit coupling rest on a further run, with no atom moved and the spins started along c. All the others leave it out. In our tests on four compounds of Pb, formation energies lay 0.12 eV per atom below measured enthalpies on average without the coupling, and 0.03 below with it.", "The hull is built from a list of measured and predicted phases of these elements, in the same method. Most of those were relaxed by a learned potential and then loosely by DFT, which in a few left the potential's cell as it was.", "The energies of the metals with a U, and of O₂, F₂ and Cl₂, each have a shift that is fitted to measured formation enthalpies.", "A label such as O1 counts that element's sites, in the structure's order.", "Our list of phases has no other structure of this formula, so none was compared.", "In our tests on oxides of divalent Mn or Ni, the gap in r²SCAN with a U was mostly too narrow, by up to 1.8 eV.", "With spin–orbit coupling a gap in r²SCAN+U is usually too narrow, so it needn't be nearer the real one than the gap without.", "r²SCAN+U can choose the wrong magnetic order, or give one to a crystal that really has none."], "values": {"formation_energy_eV_per_atom": -1.479, "energy_above_hull_meV_per_atom": 61, "band_gap_eV": 2.98, "gap_is_direct": false, "least_direct_gap_eV": 3.12, "density_g_per_cm3": 9.05, "volume_Å3_per_atom": 12.68, "magnetic_order": "antiferromagnetic", "kind_of_order_is_decided_in_this_method": true, "net_moment_μB_per_formula_unit": 0.0, "formation_energy_with_spin_orbit_eV_per_atom": -1.379, "band_gap_with_spin_orbit_eV": 2.69, "dimensions_of_bonding": 3, "is_polar": false, "nearest_neighbours_Å": {"Sn–O": 2.07, "Ni–O": 2.09, "Bi–O": 2.24}, "neighbours": {"Bi": "8 O at 2.24 to 2.78 Å", "Ni": "6 O (2 at 2.09, 2 at 2.13 and 2 at 2.14 Å) [NiO₆ octahedron, angles 87 to 93°]", "Sn": "6 O (2 at 2.07 and 4 at 2.08 Å) [SnO₆ octahedron]", "O1": "1 Sn at 2.08 Å, 1 Ni at 2.13 Å and 3 Bi (1 at 2.32, 1 at 2.71 and 1 at 2.77 Å)", "O2": "1 Sn at 2.07 Å, 1 Ni at 2.14 Å and 3 Bi (1 at 2.31, 1 at 2.73 and 1 at 2.78 Å)", "O3": "1 Sn at 2.08 Å, 1 Ni at 2.09 Å and 2 Bi at 2.24 and 2.53 Å"}, "shortest_distances_of_other_pairs_Å": {"Bi–Sn": 3.29, "Bi–Ni": 3.3, "Bi–Bi": 3.93, "Ni–Sn": 3.96}, "lowest_mixture_of_other_formulas": [{"formula": "Bi2Sn2O7", "space_group": "Cc", "share_of_atoms": 0.55, "formation_energy_eV_per_atom": -1.728, "structure_is_from": "OQMD"}, {"formula": "Bi2O3", "space_group": "P2_1/c", "share_of_atoms": 0.25, "formation_energy_eV_per_atom": -1.373, "structure_is_from": "the Materials Project"}, {"formula": "NiO", "space_group": "Fm-3m", "share_of_atoms": 0.2, "formation_energy_eV_per_atom": -1.234, "structure_is_from": "the Materials Project"}], "energy_above_that_mixture_meV_per_atom": 61}, "structure": {"cell": {"a": 5.491, "b": 5.839, "c": 9.589, "beta": 124.41}, "sites": [["Bi", "4e", 0.2409, 0.0483, 0.7507], ["Ni", "2a", 0, 0, 0], ["Sn", "2d", 0.5, 0, 0.5], ["O", "4e", 0.1365, 0.1863, 0.4514], ["O", "4e", 0.2707, 0.6953, 0.4495], ["O", "4e", 0.3621, 0.0346, 0.25]], "relaxed_in": "r²SCAN+U (U = 2.4 eV on Ni)", "before_relaxation": {"source": "a calculated one from the Alexandria database", "space_group": "P2_1/c", "cell": {"a": 5.553, "b": 5.899, "c": 9.676, "beta": 124.57}, "sites": [["Bi", "4e", 0.2385, 0.0534, 0.749], ["Ni", "2a", 0, 0, 0], ["Sn", "2d", 0.5, 0, 0.5], ["O", "4e", 0.1361, 0.1864, 0.4516], ["O", "4e", 0.2654, 0.6958, 0.4469], ["O", "4e", 0.3622, 0.0385, 0.2494]]}}, "notes_on_the_results": {"notes": ["Through its 8 O, Bi shares faces with 1 Ni and 1 Sn, edges with 4 Bi, 2 Ni and 2 Sn, and corners with 6 Bi, 1 Ni and 1 Sn. Through its 6 O, Ni shares faces with 2 Bi, edges with 4 Bi, and corners with 2 Bi and 6 Sn. Through its 6 O, Sn shares faces with 2 Bi, edges with 4 Bi, and corners with 2 Bi and 6 Ni.", "The formation energy is relative to rhombohedral Bi, Ni's fitted energy, grey Sn and O₂'s fitted energy.", "Occupations of the d shells' natural orbitals, out of 1 for each spin, with U = 2.4 eV on Ni: Ni, majority 1.00 × 3, 0.99 × 2 and minority 1.00 × 3, 0.14, 0.13.", "The band gap is indirect, from a point near k = (0.15, 0.5, −0.22) to the zone-boundary point k = (0.5, 0.5, −0.5). The least direct gap lies at a point near k = (0.3, 0.43, −0.36). Here k is in the reciprocal axes of the conventional cell."]}, "run_times": {"relaxation_and_ground_state": ["The learned potential PET-OMat, first guess at the structure, which DFT may not use (20 atoms): 10 s on 4 vCPUs (AMD EPYC).", "r²SCAN+U single point, 7 runs (20 atoms): from 11 s (36 k-points, light settings) to 28 s (48 k-points, spin-polarised, light settings) on 4 vCPUs (AMD EPYC), summing to 2.2 min.", "r²SCAN+U single point, 9 runs (spin-polarised): from 7 s (20 atoms, 36 k-points, light settings) to 26 s (20 atoms, 150 k-points) on 16 vCPUs (AMD EPYC), summing to 2.3 min.", "r²SCAN+U relaxation (20 atoms, 36 k-points, spin-polarised, 8 steps): 20 s on 16 vCPUs (AMD EPYC).", "r²SCAN+U single point with band energies, 5 runs (20 atoms, spin-polarised): from 12 s (24 k-points, bands at 18 k-points) to 55 s (150 k-points, bands at 147 k-points) on 16 vCPUs (AMD EPYC), summing to 3.1 min.", "r²SCAN+U+SOC single point with band energies, 2 runs (20 atoms, 24 k-points): 99 s (bands at 18 k-points) and 18 min (with a search for the band edges over many further k-points) on 16 vCPUs (AMD EPYC).", "Together these used 7.0 vCPU-hours."]}}